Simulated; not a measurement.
{"formula": "GaS", "space_group": "P-6m2", "property": "point defect", "of": {"defect": "Se on S's site", "site": ["S", "2i", "2/3", "1/3", 0.1475]}, "method": {"name": "r²SCAN+rVV10 supercell at one k-point, searched from several starting structures in PBEsol, corrected for its size, and set against HSE06's band edges", "program": "VASP 6.6.1, with our DFT code for the band edges and the permittivity, and pydefect 0.10.1 for the correction"}, "notes": ["Charges from +2 to −2 were calculated, in a supercell of 56 atoms whose images lie 9.5 Å apart. There, at one mean-value k-point, away from Γ, VASP relaxed 15 defect structures with PBEsol, and then, with r²SCAN+rVV10, the best at each charge that the defect held. A relaxation stops, often at its first step in the second functional, once it is predicted to gain under 4 meV more in the first or 8 meV in the second, and that gain is counted. One that runs out of steps may have up to 50 meV left. The size correction (after Kumagai and Oba) uses a static permittivity of 5.4 to 9.5 by axis. Of two sites it is on the one that is lowest at a charge of 0, by 0.00 eV in PBEsol. Its other charges were started only there, and on another site its levels may differ.", "An electron that might trap itself beside it wasn't sought. Only the nearest neighbours are listed, so longer bonds may be left out.", "The remaining notes are on the crystal's structure and ground state.", "The gap in r²SCAN+rVV10 is typically 20 to 30% too narrow, by our tests."], "structure": {"cell": {"a": 3.58, "c": 15.522}, "sites": [["Ga", "2g", 0, 0, 0.0785], ["Ga", "2h", "1/3", "2/3", 0.4215], ["S", "2g", 0, 0, 0.3525], ["S", "2i", "2/3", "1/3", 0.1475]], "relaxed_in": "r²SCAN+rVV10", "starting_structure": "a calculated one from the Alexandria database"}, "values": {"host_band_gap_eV": 2.4, "stable_charges": [0], "transition_levels": [], "formation_energy_with_fermi_level_at_valence_band_top_eV": {"0": 0.04}, "formation_energy_with_fermi_level_in_mid_gap_eV": 0.04, "growth_for_these_energies": {"favours_the_defect": "most", "chemical_potentials_from_elements_at_0_K_eV": {"Se": -0.74, "S": -0.94}, "in_equilibrium_with": ["solid GaSe from the Materials Project"]}}, "ground_state": {"method": "r²SCAN+rVV10", "program": "our DFT code", "energy_above_hull_meV_per_atom": 0, "magnetic_order": "none"}, "notes_on_the_results": {"notes": ["Aligned by the mean electrostatic potential, HSE06's valence-band top lies 0.29 eV below r²SCAN+rVV10's, and its conduction-band bottom 0.20 eV above r²SCAN+rVV10's, whose gap is 1.91 eV with the supercell's settings. Unless it is said below, a deep level stays put while those edges move, so its depth changes by that edge's shift.", "The defect is neutral at every Fermi level, with no level in the gap.", "At a charge of 0, it has 3 Ga at 2.43 Å, where S had 3 Ga at 2.33 Å."], "on_the_method": {"known_error": "This sort of defect wasn't checked systematically, but donors' levels deeper than 0.1 eV were 0.4 eV from measured ones on average, and anion vacancies' 0.6 eV; formation energies were 0.5 eV off for Schottky and Frenkel pairs, nearly all in halides, and a like calculation of neutral oxygen vacancies was 0.8 eV off."}}, "run_times": {"this_property": ["Our DFT code, r²SCAN single point, 2 runs (8 atoms): 7 s (98 k-points) and 10 s (363 k-points) on 4 vCPUs (AMD EPYC).", "Our DFT code, r²SCAN single point with band energies, 2 runs (8 atoms, 98 k-points): 8 s (bands at 12 k-points) and 11 s (bands at 53 k-points) on 4 vCPUs (AMD EPYC).", "Our DFT code, HSE06 single point with band energies (8 atoms, 98 k-points, bands at 3 k-points): 39 s on 16 vCPUs (AMD EPYC).", "Our DFT code, r²SCAN single point with band energies (8 atoms, 128 k-points, bands at 4 k-points): 9 s on 4 vCPUs (Intel Xeon).", "Our DFT code, r²SCAN DFPT Γ-point phonons, permittivity and Born charges with their ground state (8 atoms, 128 k-points, further k-points of its own for the field's response): 27 s on 16 vCPUs (AMD EPYC).", "pydefect, finite-size charge corrections, 11 runs: 2 s each on 4 vCPUs (Intel Xeon), summing to 22 s.", "Its runs, timed or not, include those on the perfect crystal, and any on an element, but not those behind its hull of competing phases."]}}